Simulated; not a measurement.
{"formula": "Ba3InO", "space_group": "Pm-3m", "property": "relaxed structure and formation energy", "method": {"name": "r²SCAN+rVV10", "program": "dft", "known_error": "On compounds with a large volume per atom in our tests, it missed measured formation enthalpies by 0.06 eV per atom and volumes by 1.7% on average. Its competing phases and elements may have used one too. Put on one zero, their energies agreed within 0.13 meV per atom in nine of ten, but about one magnetic run in fifty ended in another state."}, "notes": ["A learned potential took the relaxation's first steps, and DFT finished it. No distortion of lower symmetry was looked for, except any that an order of spins or orbitals brings, so the crystal may be unstable against one.", "The hull is built from a list of measured and predicted phases of these elements, in the same method. Most of those were relaxed by a learned potential and then loosely by DFT, which in a few left the potential's cell as it was.", "The states at the Fermi level are averaged over about 0.1 eV.", "The formation energy is relative to bcc Ba, fcc In and O₂ molecules.", "Our list of phases has no other structure of this formula, so none was compared."], "caution": "Some of these results are doubtful; see the notes after them.", "structure": {"cell": {"a": 5.475}, "sites": [["Ba", "3c", 0, 0.5, 0.5], ["In", "1a", 0, 0, 0], ["O", "1b", 0.5, 0.5, 0.5]], "relaxed_in": "r²SCAN+rVV10", "before_relaxation": {"source": "a calculated one, made by putting other elements into a structure from the Materials Project or the Crystallography Open Database and relaxing it with the learned potential PET-OMat", "space_group": "Pm-3m", "cell": {"a": 5.556}, "sites": [["Ba", "3c", 0, 0.5, 0.5], ["In", "1a", 0, 0, 0], ["O", "1b", 0.5, 0.5, 0.5]]}}, "values": {"formation_energy_eV_per_atom": -1.438, "energy_above_hull_meV_per_atom": 0, "cohesive_energy_eV_per_atom": 3.87, "band_gap_eV": 0.0, "states_at_fermi_level_per_eV_per_atom": 0.69, "unenhanced_sommerfeld_coefficient_mJ_per_K2_per_mol_of_atoms": 1.64, "density_g_per_cm3": 5.49, "volume_Å3_per_atom": 32.82, "magnetic_order": "ferromagnetic", "kind_of_order_is_decided_in_this_method": true, "net_moment_μB_per_formula_unit": 0.75, "dimensions_of_bonding": 3, "is_polar": false, "nearest_neighbours_Å": {"Ba–O": 2.74, "Ba–In": 3.87}, "neighbours": {"Ba": "2 O at 2.74 Å (180° apart), 8 Ba at 3.87 Å and 4 In at 3.87 Å", "In": "12 Ba at 3.87 Å [cuboctahedron]", "O": "6 Ba at 2.74 Å [OBa₆ octahedron]"}, "lowest_mixture_of_other_formulas": [{"formula": "Ba7In3O2", "space_group": "Cmmm", "share_of_atoms": 0.497, "formation_energy_eV_per_atom": -1.291, "structure_is_from": "Alexandria"}, {"formula": "Ba28In11", "space_group": "Imm2", "share_of_atoms": 0.269, "formation_energy_eV_per_atom": -0.398, "structure_is_by_analogy": true}, {"formula": "BaO", "space_group": "Fm-3m", "share_of_atoms": 0.234, "formation_energy_eV_per_atom": -2.831, "structure_is_from": "the Materials Project"}], "energy_above_that_mixture_meV_per_atom": -26}, "notes_on_the_results": {"notes": ["The relaxed crystal is itself among the listed phases, one from OQMD.", "DFT often gives a metal weak moments that the real one lacks, so this one's may not be real."]}, "run_times": {"relaxation_and_ground_state": ["r²SCAN+rVV10 single point, 8 runs: from 6 s (5 atoms, 9×9×9 k-mesh) to 35 s (10 atoms, 128 k-points, spin-polarised, light settings) on 4 vCPUs, summing to 2.1 min.", "r²SCAN+rVV10 relaxation (5 atoms, 256 k-points, spin-polarised, 4 steps): 17 s on 4 vCPUs (AMD EPYC).", "r²SCAN+rVV10 single point with band energies (5 atoms, 9×9×9 k-mesh, bands at 68 k-points, spin-polarised): 9 s on 16 vCPUs (AMD EPYC).", "Together these used 12 vCPU-minutes."]}}